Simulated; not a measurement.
{"formula": "Ca2P2O7", "space_group": "P2_1/c", "property": "Seebeck coefficient against doping and temperature", "of": {"carriers": "holes"}, "method": {"name": "Boltzmann equation at a constant relaxation time, on HSE06's bands with spin–orbit coupling, as our own script fitted them to its levels and r²SCAN's", "program": "The DFT code and BoltzTraP2 26.3.1", "known_error": "In our only tests with gaps over 1 eV in r²SCAN, on three oxides and TiCoSb, whose gaps reach 2.2 eV, it fell short of all 14 measured coefficients, typically by a third. Our checks add no k-points between the lines that a note describes, so a value can occasionally be off by several times what they show, above all where many bands cross near an edge, as in a supercell."}, "notes": ["Each mass is that of one parabolic band with as many holes and the same conductivity or Seebeck coefficient.", "The values without an axis are for grains of all orientations side by side. In so low a symmetry the axes are the conductivity's principal ones, which are found anew at each doping and temperature.", "While one sign of carrier conducts, the coefficient depends on how the relaxation time changes with energy, and not on its length. The second set of values has scattering in proportion to the density of states, which in doped crystals missed measurements by more, nearly always falling short, and sometimes had the wrong sign.", "Doping only moves the Fermi level in the static crystal's bands, which is crude at 10²¹ per cm³. Phonon drag and polarons are left out, and whether the crystal can be so doped or so heated isn't calculated.", "The remaining notes are on the crystal's structure and ground state.", "A real form can lie above another if it is made at high pressure or temperature. DFT can also misrank two forms, as r²SCAN puts rutile above anatase, and hcp Co above bcc.", "The gap in r²SCAN is typically 20 to 30% too narrow, by our tests."], "caution": "Some of these results are doubtful; see the notes after them.", "structure": {"cell": {"a": 5.332, "b": 8.487, "c": 13.751, "beta": 112.95}, "sites": [["Ca", "4e", 0.0204, 0.1859, 0.2643], ["Ca", "4e", 0.3514, 0.1123, 0.5904], ["P", "4e", 0.2996, 0.7353, 0.027], ["P", "4e", 0.4062, 0.5119, 0.6807], ["O", "4e", 0.0746, 0.6579, 0.0522], ["O", "4e", 0.2471, 0.7411, 0.911], ["O", "4e", 0.2503, 0.5994, 0.7358], ["O", "4e", 0.2874, 0.0313, 0.7571], ["O", "4e", 0.3104, 0.1567, 0.163], ["O", "4e", 0.3336, 0.5855, 0.5653], ["O", "4e", 0.432, 0.1456, 0.4153]], "relaxed_in": "r²SCAN", "starting_structure": "a calculated one from the Materials Project"}, "values": {"net_doping_per_cm3": [1e+18, 1e+19, 1e+20, 1e+21], "seebeck_coefficient_microvolt_per_K": {"300 K": [766, 568, 369, 168], "600 K": [812, 614, 415, 216], "900 K": [843, 645, 446, 248]}, "seebeck_coefficient_with_scattering_by_density_of_states_microvolt_per_K": {"300 K": [754, 556, 357, 156], "600 K": [806, 608, 409, 211], "900 K": [841, 642, 444, 246]}, "seebeck_coefficient_by_axis_microvolt_per_K": {"best conducting": {"300 K": [759, 560, 361, 158], "600 K": [793, 595, 396, 194], "900 K": [817, 618, 420, 219]}, "second": {"300 K": [786, 588, 389, 191], "600 K": [839, 640, 442, 243], "900 K": [867, 669, 470, 271]}, "third": {"300 K": [null, null, null, 154], "600 K": [null, null, null, null], "900 K": [null, null, null, null]}}, "conductivity_over_relaxation_time_1e18_per_ohm_m_s": {"300 K": [0.0026, 0.026, 0.25, 2.4], "600 K": [0.0018, 0.018, 0.18, 1.7], "900 K": [0.0014, 0.014, 0.14, 1.4]}, "conductivity_over_relaxation_time_by_axis_1e18_per_ohm_m_s": {"best conducting": {"300 K": [0.0046, 0.046, 0.46, 4.2], "600 K": [0.003, 0.03, 0.3, 2.7], "900 K": [0.0021, 0.021, 0.21, 1.9]}, "second": {"300 K": [0.0023, 0.023, 0.23, 2.3], "600 K": [0.0021, 0.021, 0.2, 2.0], "900 K": [0.0018, 0.018, 0.18, 1.8]}, "third": {"300 K": [null, null, null, 0.63], "600 K": [null, null, null, null], "900 K": [null, null, null, null]}}, "fermi_level_below_the_valence_band_top_eV": {"300 K": [-0.18, -0.12, -0.06, 0.01], "600 K": [-0.41, -0.29, -0.17, -0.04], "900 K": [-0.64, -0.47, -0.29, -0.1]}, "conductivity_mass_in_electron_masses": {"300 K": [11, 11, 11, 12], "600 K": [15, 15, 15, 16], "900 K": [19, 19, 20, 21]}, "seebeck_mass_in_electron_masses": {"300 K": [8.3, 8.3, 8.2, 7.2], "600 K": [5.9, 5.9, 5.9, 5.5], "900 K": [5.0, 5.0, 5.0, 4.8]}, "highest_power_factor_over_relaxation_time_1e10_W_per_m_K2_s": {"300 K": 6.9, "600 K": 8.0, "900 K": 8.4}, "doping_at_that_power_factor_per_cm3": {"300 K": 8e+20, "600 K": 1e+21, "900 K": 1e+21}, "seebeck_coefficient_at_that_power_factor_microvolt_per_K": {"300 K": 188, "600 K": 216, "900 K": 248}, "gap_of_these_bands_eV": 7.44}, "ground_state": {"method": "r²SCAN", "program": "dft", "energy_above_hull_meV_per_atom": 6, "magnetic_order": "none"}, "notes_on_the_results": {"notes": ["The holes are so heavy that they may hop rather than move in bands, which the calculation assumes.", "The bands are r²SCAN's, corrected by a fit to HSE06's own levels at 34 k-points. Near the edges the fit misses a point that is left out of it by about 2 meV, on average.", "The bands have a gap of 7.44 eV, against a gap of 6.32 eV in r²SCAN with spin–orbit coupling.", "The sums count the calculated bands' states within 1.2 eV of the band edges, with BoltzTraP2's limit on the Fermi function's argument (fd._FD_XMAX) set to 60. For the second set, our script finds the mean squared velocity at each energy in bins of 0.005 meV, on up to eight randomly shifted k-meshes.", "BoltzTraP2 interpolated the bands from 982 k-points that symmetry leaves distinct, and misses further points near the edges by about 1 meV. The crystal's lattice planes lie up to 12.7 Å apart, so each k-point near a band edge was put on a line of 16 across the zone, at right angles to those planes. As a check, the sums were repeated with lines of half as many, and with a Fourier series that is smoother from one line to the next, each time with other random shifts. That changes the given tables of Seebeck coefficients and conductivities by 5% or less, with a coefficient's size taken as at least 86 μV/K and at most 500. Any that it changes by over 5%, or doesn't give, is null, as is an axis's coefficient wherever its conductivity is. So is any mass or power factor that rests on one, or itself changes by over 10%, or whose best doping isn't settled.", "The highest power factor is sought among the dopings of 10¹⁷ to 10²¹ per cm³ that give the coefficient the carriers' own sign, and leave the Fermi level within 0.5 eV of the gap. At 600 and 900 K it is still rising at one of those limits.", "The remaining notes are on the crystal's structure and ground state.", "The crystal lies 6 meV per atom above another structure of this formula, in space group P4_1."]}, "run_times": {"this_property": ["r²SCAN+SOC single point with band energies, 5 runs (44 atoms, 24 k-points): from 46 s (bands at 4 k-points) to 2.2 min (bands at 46 k-points) on 16 vCPUs (Intel Xeon), summing to 8.9 min.", "Gaussian-process model of a hybrid's correction to the bands, 3 runs: 1 s each on 4 vCPUs (AMD EPYC), summing to 3 s.", "HSE06+SOC single point with band energies, 5 runs (44 atoms, 6 k-points, bands at 6 k-points, light settings): 3.6 to 4.7 min each on 32 vCPUs (Intel Xeon), summing to 21 min.", "r²SCAN+SOC single point with band energies, 17 runs (44 atoms, 24 k-points): from 1.9 min to 23 min (both of those: bands at 52 k-points) on 16 vCPUs (Intel Xeon), summing to 96 min.", "BoltzTraP2, band interpolation and Boltzmann transport, 3 runs (44 atoms, 28 bands): from 50 s (494 irreducible k-points) to 74 s (982 irreducible k-points) on 4 vCPUs (Intel Xeon), summing to 3.1 min.", "Together these used 39 vCPU-hours."]}}